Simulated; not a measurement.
{"material": "amorphous SiO₂/largely crystalline HfO₂ with an oxide layer of 75% Gd and 25% Sr", "family": "dipole layers between amorphous silica and largely crystalline hafnia", "design": {"dopant": "Sr", "codopant": "Gd", "share": 75}, "added_cations_1e14_per_cm2": {"Gd": 5.44, "Sr": 1.81}, "method": "Learned potentials made this structure. NEP89 quenched the two films, and PET-MAD relaxed them, and then, with every mass set to 25 u, melted the middle of the stack at 5000 K, held it at 3200 K for 4.5 ps, cooled it to 1400 K in 9 ps and then to 100 K, and relaxed it. r²SCAN in VASP at 420 eV (PAW, Γ point, dipole correction) then relaxed it for up to 12 steps, towards 0.12 eV/Å. Atoms tagged 0 stayed where the potentials put them, and those tagged 2 moved as one body. A threshold shift is the vacuum step of a blank, which is the same stack with a layer of HfO₂, less this stack's. The learned potential is poor for open 4f shells, so it melted Y in place of Gd, and only the DFT relaxation tells the two apart. There Gd is trivalent, with its 4f electrons held in the core, so their levels are left out of the gap. Our DFT code has no PAW file of Eu, Gd or Yb with 4f in the core, so VASP calculated these cells. The undoped ones are our DFT code's.", "check_against_measurements": "This method missed its check: for six elements, differences between mean shifts were 0.32 V off, where 0.25 was allowed and predicting no change gives 0.44. That supports a large change's direction, and not its size. The other quantities are unchecked. Measured with Gd alone, in other stacks: about −0.35 V from a cap of unknown dose, though +0.11 V without the gate's silicon overlayer (Caraveo-Frescas et al., Applied Physics Letters, 2012). Measured with Sr alone, in other stacks: the most negative of five caps of unknown dose (Kirsch et al., Applied Physics Letters, 2008), whose shifts were 0.25 to 0.6 V in size (Sivasubramani et al., VLSI Symposium 2007).", "limits": "There is no silicon channel, gate metal or fixed charge, and the layer was put at the interface by hand. The potentials have no explicit long-range electrostatics. PET-MAD's energies favour large dipoles more than r²SCAN's do, so it probably exaggerates differences between layers. The slab's free faces can set its gap. The melt's height is fixed by an assumed volume for each oxide, which the added thickness mostly repeats.", "note": "This is one small glass. Its step scatters from glass to glass by 0.6 to 1.2 V, depending on the layer, so only the mean of many is a prediction. A state's shares are of its weight inside VASP's PAW spheres, and another division would give other shares.", "zero_of_the_shifts": "The blank only adds HfO₂ to HfO₂, which should shift nothing, yet its vacuum step lies 0.26 ± 0.05 V from that of the stack with no layer, for an unknown cause. So the zero of these shifts is unsure by about that much, and those from the blank were mostly more negative than the measured ones.", "threshold_shift_of_all_cells_V": {"mean": -0.618, "standard_error": 0.074, "cells": 128, "mean_from_the_stack_with_no_layer": -0.353}, "r2SCAN": {"vacuum_step_hafnia_less_silica_eV": 0.776, "slab_gap_eV": 3.384, "highest_filled_state_shares": {"Si": 0.0, "O": 0.94, "Hf": 0.06, "Sr": 0.0, "Gd": 0.0}, "lowest_empty_state_shares": {"Si": 0.28, "O": 0.54, "Hf": 0.03, "Sr": 0.02, "Gd": 0.13}, "threshold_shift_V": -2.169, "largest_force_left_eV_per_angstrom": 0.315, "dopants": {"Gd": {"effective_coordination_number": 5.32, "oxygen_bond_angstrom": 2.297, "share_of_its_oxygens_on_Si": 0.23, "share_of_its_oxygens_on_Hf": 0.81}, "Sr": {"effective_coordination_number": 4.16, "oxygen_bond_angstrom": 2.468, "share_of_its_oxygens_on_Si": 0.22, "share_of_its_oxygens_on_Hf": 0.78}}, "Si_O_Si_bridges": 45, "oxygens_on_one_Si": 6, "O_O_bonds": 0}, "structure_from_the_learned_potentials": {"cell_angstrom": [10.5, 10.5, 29.0], "elements": "Si O O O O O O O O O Si Si O Si O O O O O Si O O Si Si Si O O Si O O O O O Si Si Si Si O O O Si O Si O O Si O Si O O O O O O O Si Si O O Si O Si Si O O Si O O O O O Si Hf Hf O Hf Hf O O O Hf O Hf O O O O O O O O O O O Hf Hf O O O O O O O O O O O Hf O O O Hf O Hf Hf O Hf O O Hf O Hf Hf O O Hf O O Hf O O Hf Hf O Hf O O O Hf O Hf O O Hf O Sr Gd Sr O O Gd O O O Gd O O O Gd Gd O Gd O", "tags": "0100100000001111101000011001101000111101010101101010101100100110000111101112121222122222222111221122211212211212121112121222111221112121111212211111111111111111111", "positions_angstrom": [[1.001, 0.464, 6.134], [0.908, 9.019, 9.786], [0.733, 9.462, 5.508], [10.414, 1.648, 5.793], [3.032, 7.979, 11.091], [9.079, 9.995, 8.472], [3.467, 5.588, 7.347], [7.79, 6.24, 5.146], [2.524, 7.428, 5.521], [0.857, 7.606, 7.459], [3.625, 1.691, 6.598], [9.263, 5.832, 5.729], [8.458, 3.289, 14.725], [4.533, 8.312, 10.561], [7.443, 1.21, 13.495], [7.455, 3.863, 12.32], [7.294, 6.534, 11.623], [1.061, 4.887, 7.696], [0.315, 3.201, 10.253], [0.24, 6.236, 8.089], [2.949, 3.075, 7.085], [9.174, 3.035, 7.826], [0.988, 7.881, 5.857], [7.955, 5.076, 11.351], [1.837, 3.524, 10.729], [4.939, 6.402, 5.198], [7.831, 2.153, 5.768], [9.689, 2.119, 10.688], [0.18, 6.24, 9.68], [4.55, 7.909, 7.278], [4.861, 1.716, 10.191], [6.599, 3.22, 7.826], [0.977, 0.293, 7.74], [2.572, 4.368, 7.959], [8.102, 2.667, 13.255], [0.113, 10.218, 9.017], [0.363, 5.914, 11.246], [7.553, 8.938, 10.296], [10.41, 6.859, 5.137], [5.503, 8.417, 11.912], [3.802, 6.824, 6.313], [8.241, 2.284, 9.989], [9.294, 2.764, 6.202], [7.804, 4.729, 9.746], [5.089, 1.95, 5.93], [7.151, 8.158, 11.67], [2.77, 4.027, 9.511], [7.906, 3.385, 8.803], [2.507, 2.258, 11.46], [3.947, 0.714, 7.832], [4.372, 0.931, 12.77], [9.305, 6.053, 7.353], [10.335, 0.701, 10.306], [6.349, 5.993, 7.308], [1.61, 4.895, 11.635], [4.209, 2.122, 11.65], [7.565, 9.588, 8.802], [6.233, 4.165, 5.372], [0.7, 7.324, 11.92], [6.339, 5.727, 5.702], [6.504, 0.295, 8.576], [4.953, 0.542, 9.086], [1.495, 8.623, 11.28], [2.498, 0.951, 5.686], [7.126, 8.416, 7.783], [6.422, 2.822, 6.239], [9.533, 4.225, 5.477], [9.513, 5.25, 11.784], [5.36, 7.276, 9.586], [4.593, 3.562, 12.155], [4.434, 9.712, 9.822], [5.906, 7.376, 8.014], [1.834, 3.585, 19.732], [8.593, 3.439, 19.362], [10.261, 1.159, 17.025], [8.828, 7.097, 23.435], [5.2, 8.829, 19.492], [1.824, 8.352, 21.85], [3.565, 4.322, 20.236], [1.827, 0.377, 22.045], [3.577, 9.764, 22.334], [5.326, 8.352, 21.852], [6.538, 4.039, 16.259], [0.08, 5.948, 23.858], [3.576, 3.141, 23.805], [8.827, 5.625, 22.049], [0.077, 8.387, 23.807], [5.325, 3.101, 21.849], [7.073, 3.14, 23.804], [7.076, 8.39, 23.81], [3.578, 0.701, 23.859], [3.698, 7.193, 19.775], [1.622, 1.726, 19.353], [9.722, 9.155, 15.032], [3.577, 4.512, 22.334], [0.077, 9.762, 22.337], [0.514, 7.143, 19.418], [9.18, 9.269, 17.911], [0.077, 3.139, 23.803], [7.076, 0.7, 23.863], [1.827, 3.102, 21.849], [9.668, 3.935, 17.645], [10.484, 4.348, 20.092], [3.578, 5.95, 23.861], [5.056, 4.742, 17.543], [8.826, 8.352, 21.852], [5.329, 0.376, 22.045], [0.61, 10.091, 16.083], [2.034, 3.668, 14.927], [5.326, 5.626, 22.046], [3.785, 6.062, 15.621], [7.076, 9.762, 22.339], [8.939, 1.506, 19.447], [1.828, 7.097, 23.432], [3.75, 0.096, 17.166], [2.488, 10.137, 15.489], [8.974, 8.222, 19.633], [8.826, 0.376, 22.05], [8.698, 6.627, 18.458], [5.327, 1.847, 23.432], [6.957, 5.938, 15.997], [8.827, 1.848, 23.434], [5.326, 7.097, 23.435], [7.075, 5.951, 23.859], [3.48, 9.741, 20.239], [0.142, 0.569, 18.944], [10.344, 6.462, 16.271], [0.077, 0.7, 23.859], [1.828, 1.849, 23.432], [0.073, 9.535, 20.248], [3.101, 2.079, 16.836], [2.105, 8.344, 19.697], [7.075, 4.513, 22.334], [7.258, 2.98, 17.769], [0.078, 4.513, 22.333], [1.209, 9.763, 12.338], [4.02, 8.566, 17.489], [1.886, 4.607, 17.911], [0.028, 5.737, 18.03], [1.83, 5.627, 22.042], [5.198, 7.182, 16.555], [3.573, 8.391, 23.804], [8.826, 3.102, 21.85], [3.35, 4.138, 16.479], [4.929, 3.488, 15.226], [7.421, 0.56, 17.721], [8.509, 7.595, 16.288], [3.569, 5.214, 13.367], [6.027, 7.262, 18.436], [7.188, 9.226, 20.061], [10.471, 2.995, 15.754], [5.282, 0.082, 18.471], [1.579, 9.751, 17.991], [6.341, 8.508, 15.547], [3.016, 1.553, 14.533], [4.926, 0.493, 15.589], [0.5, 1.101, 14.588], [7.862, 8.947, 12.857], [5.957, 10.126, 13.924], [5.27, 5.491, 19.59], [9.456, 2.141, 12.32], [9.775, 10.311, 13.171], [7.143, 4.523, 20.203]]}, "structure_after_r2SCAN": {"cell_angstrom": [10.5, 10.5, 29.0], "elements": "Si O O O O O O O O O Si Si O Si O O O O O Si O O Si Si Si O O Si O O O O O Si Si Si Si O O O Si O Si O O Si O Si O O O O O O O Si Si O O Si O Si Si O O Si O O O O O Si Hf Hf O Hf Hf O O O Hf O Hf O O O O O O O O O O O Hf Hf O O O O O O O O O O O Hf O O O Hf O Hf Hf O Hf O O Hf O Hf Hf O O Hf O O Hf O O Hf Hf O Hf O O O Hf O Hf O O Hf O Sr Gd Sr O O Gd O O O Gd O O O Gd Gd O Gd O", "tags": "0100100000001111101000011001101000111101010101101010101100100110000111101112121222122222222111221122211212211212121112121222111221112121111212211111111111111111111", "positions_angstrom": [[1.001, 0.464, 6.134], [0.926, 9.028, 9.76], [0.733, 9.462, 5.508], [10.414, 1.648, 5.793], [3.086, 7.942, 11.028], [9.079, 9.995, 8.472], [3.467, 5.588, 7.347], [7.79, 6.24, 5.146], [2.524, 7.428, 5.521], [0.857, 7.606, 7.459], [3.625, 1.691, 6.598], [9.263, 5.832, 5.729], [8.554, 3.507, 14.611], [4.591, 8.348, 10.565], [7.695, 1.305, 13.419], [7.445, 3.906, 12.242], [7.309, 6.579, 11.576], [1.061, 4.887, 7.696], [0.407, 3.219, 10.123], [0.24, 6.236, 8.089], [2.949, 3.075, 7.085], [9.174, 3.035, 7.826], [0.988, 7.881, 5.857], [7.963, 5.128, 11.308], [1.893, 3.573, 10.711], [4.939, 6.402, 5.198], [7.831, 2.153, 5.768], [9.758, 2.198, 10.624], [0.177, 6.276, 9.673], [4.55, 7.909, 7.278], [4.908, 1.864, 10.045], [6.599, 3.22, 7.826], [0.977, 0.293, 7.74], [2.572, 4.368, 7.959], [8.226, 2.804, 13.184], [0.112, 10.226, 9.023], [0.376, 5.963, 11.242], [7.556, 8.959, 10.284], [10.41, 6.859, 5.137], [5.559, 8.444, 11.909], [3.802, 6.824, 6.313], [8.272, 2.299, 9.978], [9.294, 2.764, 6.202], [7.83, 4.754, 9.704], [5.089, 1.95, 5.93], [7.216, 8.201, 11.686], [2.829, 4.099, 9.502], [7.906, 3.385, 8.803], [2.58, 2.296, 11.397], [3.947, 0.714, 7.832], [4.63, 1.163, 12.615], [9.305, 6.053, 7.353], [10.333, 0.722, 10.31], [6.349, 5.993, 7.308], [1.606, 4.929, 11.607], [4.295, 2.302, 11.508], [7.565, 9.588, 8.802], [6.233, 4.165, 5.372], [0.744, 7.375, 11.897], [6.339, 5.727, 5.702], [6.504, 0.295, 8.576], [4.968, 0.582, 9.079], [1.575, 8.644, 11.24], [2.498, 0.951, 5.686], [7.126, 8.416, 7.783], [6.422, 2.822, 6.239], [9.533, 4.225, 5.477], [9.52, 5.302, 11.763], [5.374, 7.298, 9.574], [4.543, 3.79, 11.956], [4.471, 9.783, 9.886], [5.906, 7.376, 8.014], [2.159, 3.932, 19.503], [8.935, 3.792, 19.169], [10.593, 1.538, 16.794], [9.178, 7.482, 23.158], [5.553, 9.171, 19.288], [2.175, 8.736, 21.574], [3.886, 4.678, 19.968], [2.178, 0.762, 21.769], [3.927, 10.148, 22.058], [5.677, 8.736, 21.576], [6.796, 4.354, 16.004], [0.43, 6.332, 23.582], [3.927, 3.525, 23.529], [9.178, 6.01, 21.772], [0.427, 8.772, 23.531], [5.676, 3.486, 21.573], [7.423, 3.524, 23.528], [7.427, 8.775, 23.534], [3.929, 1.085, 23.582], [4.062, 7.558, 19.57], [1.899, 2.092, 19.108], [10.026, 9.423, 14.89], [3.928, 4.897, 22.058], [0.427, 10.147, 22.06], [0.874, 7.54, 19.096], [9.527, 9.682, 17.698], [0.428, 3.524, 23.527], [7.426, 1.085, 23.587], [2.178, 3.487, 21.573], [9.978, 4.26, 17.457], [10.82, 4.729, 19.837], [3.928, 6.334, 23.585], [5.317, 5.188, 17.243], [9.176, 8.736, 21.576], [5.679, 0.761, 21.768], [0.91, 10.464, 15.859], [2.304, 4.037, 14.738], [5.676, 6.011, 21.769], [3.979, 6.42, 15.396], [7.427, 10.147, 22.062], [9.249, 1.865, 19.184], [2.179, 7.482, 23.156], [3.996, 0.442, 17.062], [2.8, 10.543, 15.304], [9.336, 8.61, 19.39], [9.176, 0.76, 21.773], [9.036, 7.003, 18.233], [5.678, 2.232, 23.156], [7.207, 6.23, 15.71], [9.177, 2.233, 23.158], [5.677, 7.482, 23.158], [7.426, 6.336, 23.582], [3.809, 10.116, 19.959], [0.433, 0.926, 18.705], [10.573, 6.636, 15.995], [0.428, 1.085, 23.583], [2.178, 2.234, 23.156], [0.425, 9.896, 19.992], [3.414, 2.471, 16.704], [2.471, 8.699, 19.446], [7.426, 4.898, 22.058], [7.52, 3.405, 17.572], [0.428, 4.898, 22.057], [1.408, 9.832, 12.248], [4.254, 8.891, 17.293], [2.18, 4.989, 17.696], [0.335, 6.074, 17.805], [2.18, 6.012, 21.766], [5.416, 7.471, 16.39], [3.923, 8.776, 23.528], [9.176, 3.486, 21.574], [3.605, 4.53, 16.287], [5.153, 3.805, 15.002], [7.698, 0.954, 17.491], [8.754, 7.879, 16.09], [3.676, 5.596, 13.177], [6.363, 7.64, 18.18], [7.539, 9.585, 19.801], [10.721, 3.37, 15.536], [5.592, 0.396, 18.243], [1.9, 10.16, 17.747], [6.541, 8.78, 15.396], [3.413, 1.987, 14.422], [5.226, 0.855, 15.493], [0.685, 1.382, 14.353], [8.003, 8.99, 12.812], [6.105, 10.312, 13.847], [5.626, 5.817, 19.345], [9.591, 2.38, 12.239], [9.951, 10.496, 13.034], [7.525, 4.922, 19.967]]}, "run_times": ["melt and quench of 2 cells with the learned potential PET-MAD, 64 runs (163 atoms): 2,127 to 6,183 s each on 4 vCPUs (AMD EPYC, Intel Xeon).", "r²SCAN relaxation in VASP, 128 runs (163 atoms): 764 to 6,133 s each on 16 vCPUs (AMD EPYC, Intel Xeon).", "HSE06 single point in VASP, 4 runs (163 atoms): 1,410 to 1,821 s each on 16 vCPUs (AMD EPYC, Intel Xeon)."]}